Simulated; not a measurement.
{"formula": "InBO3", "space_group": "R-3c", "property": "quasiparticle band gap", "method": {"name": "G₀W₀ from r²SCAN, without phonons or spin–orbit coupling, but for the values that name the coupling", "program": "dft", "known_error": "In our tests on 25 oxides such as SnO₂, CaO and LaAlO₃, G₀W₀ from r²SCAN missed 12 measured band gaps by 0.4 eV on average, either way, and lay 0.3 above 13 edges of absorption."}, "notes": ["For the gap with spin–orbit coupling, each band edge is moved as the coupling moves it in r²SCAN.", "Excitons absorb light below this gap: by some tens of meV in a covalent semiconductor, by up to several tenths of an eV in an oxide, and by 1 to 4 eV where molecular ions or separate groups, such as NO₂⁻ or VO₄³⁻, hold them.", "The DFT code gives the quasiparticle levels, and our own scripts extrapolate them in plane waves and k-points and interpolate them onto a denser mesh of k-points.", "Coordinates of k are in the reciprocal axes of the conventional cell."], "structure": {"cell": {"a": 4.841, "c": 15.511}, "sites": [["In", "6b", 0, 0, 0], ["B", "6a", 0, 0, 0.25], ["O", "18e", 0.2844, 0, 0.25]], "relaxed_in": "r²SCAN", "starting_structure": "a measured one from the Crystallography Open Database"}, "values": {"band_gap_eV": 5.56, "gap_type": "indirect", "valence_top_at": "zone-boundary point k = (0, 0.5, 1)", "conduction_bottom_at": "Γ", "least_direct_gap_eV": 6.04, "least_direct_gap_at": "Γ", "numerical_error_eV": 0.07, "quasiparticle_weight_at_valence_top": 0.79, "quasiparticle_weight_at_conduction_bottom": 0.85, "gap_between_the_same_states_in_r²SCAN_eV": 3.58, "gap_between_the_same_states_with_bare_exchange_eV": 13.3, "band_gap_with_spin_orbit_eV": 5.56, "least_direct_gap_with_spin_orbit_eV": 6.04}, "measured": ["Measured: band gap 5.3 eV (calcite type, powder)."], "ground_state": {"method": "r²SCAN", "program": "dft", "energy_above_hull_meV_per_atom": 0, "band_gap_eV": 3.58, "magnetic_order": "none"}, "notes_on_the_results": {"notes": ["On 64 k-points, with the screening and the empty bands cut off at 100 eV, G₀W₀'s gap is an unconverged 5.11 eV. Extrapolating the mesh, from 32 and 64 points, changes that by −0.01 eV. Extrapolating the basis, by runs with harder PAW files and cutoffs of up to 400 eV on a coarser mesh, and by a remainder that is fitted to higher cutoffs in small cells, changes it by +0.45 eV. The numerical error is about ±0.07 eV, mostly from the basis.", "Spin–orbit coupling changes r²SCAN's gap by under 0.02 eV."]}, "run_times": {"this_property": ["G₀W₀@r²SCAN quasiparticle energies with their ground state, 5 runs (10 atoms): from 8 s (4 k-points, 272 bands, 100 eV screening cutoff) to 21 s (4×4×4 k-mesh, 272 bands, 100 eV screening cutoff) on 4 vCPUs (Intel Xeon), summing to 73 s.", "G₀W₀@r²SCAN quasiparticle energies with their ground state (10 atoms, 4 k-points, 1,948 bands, 400 eV screening cutoff): 23 s on 16 vCPUs (AMD EPYC).", "r²SCAN single point with band energies (10 atoms, 108 k-points, bands at 9 k-points): 7 s on 4 vCPUs (Intel Xeon Platinum 8488C).", "r²SCAN+SOC single point with band energies (10 atoms, 108 k-points, with a search for the band edges over many further k-points): 13 s on 4 vCPUs (Intel Xeon 6975P-C).", "Together these used 12 vCPU-minutes."]}}